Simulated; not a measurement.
{"formula": "V3CrAl", "space_group": "C2/m", "property": "magnetic moments under pressure", "method": {"name": "r²SCAN, from cells of slightly less and more volume with the shape and atoms relaxed, at 0 K", "program": "dft", "known_error": "In our tests of r²SCAN on three strongly magnetic metals, the net moment's fall with pressure was within 12% of the measured one in two of them, but three times too small in YFe₂, and in 29 crystals whose d ln m/d ln V was 1 or more, another meta-GGA found no magnetic order in half, and typically differed by a factor of two in the rest."}, "notes": ["r²SCAN can give V, Cr or Mn moments that are too large, or that the real metal lacks, and may then make it far too soft. In one test, on ten metals in which a third or more of the atoms were of those elements and had at least 1 μB, three bulk moduli were 24 to 43% below the measured ones, and the rest within 18%.", "The remaining notes are on the crystal's structure and ground state.", "r²SCAN puts the magnetic metals Cr, Fe and Co too low in energy beside many of their compounds, so one that has been made can seem unstable, most of all where that element is among its competing phases.", "r²SCAN can give a metal moments that are too large, or that the real one lacks, and can choose the wrong order."], "structure": {"cell": {"a": 9.441, "b": 3.06, "c": 9.497, "beta": 88.98}, "sites": [["V", "4i", 0.0416, 0, 0.3538], ["V", "4i", 0.1476, 0, 0.0434], ["V", "4i", 0.3559, 0, 0.4614], ["Cr", "4i", 0.4671, 0, 0.1478], ["Al", "4i", 0.2432, 0, 0.7502]], "relaxed_in": "r²SCAN", "starting_structure": "a calculated one from the Alexandria database"}, "values": {"log_moment_slope_with_log_volume": 3.57, "hydrostatic_bulk_modulus_GPa": 129}, "ground_state": {"method": "r²SCAN", "program": "dft", "energy_above_hull_meV_per_atom": 130, "magnetic_order": "antiferromagnetic"}, "notes_on_the_results": {"notes": ["With 2% less and more volume (steps of 0.02 in ln V), and the shape and atoms relaxed, in the same magnetic order, the pressure changes by +2.69 and −2.49 GPa, which is a bulk modulus of 129 GPa. Each 1% of volume changes a by 0.38%, b by 0.33% and c by 0.29%, and the angles too.", "The integral of the spin density's size, which is 1.00 μB per atom, changes by −7.28% when squeezed and by +6.99% when stretched, so d ln m/d ln V is 3.57."]}, "run_times": {"this_property": ["r²SCAN relaxation in a fixed cell, 9 runs (20 atoms, 320 k-points, spin-polarised): from 43 s (3 steps) to 2.2 min (5 steps) on 16 vCPUs, summing to 12 min."]}}